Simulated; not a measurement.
{"formula": "Na3Sb", "space_group": "P6_3/mmc", "property": "effective masses", "method": {"name": "r²SCAN+rVV10 without spin–orbit coupling or phonons, as the bare bands' conductivity masses, averaged over each edge's carriers at 300 K", "program": "The DFT code and BoltzTraP2 26.3.1", "known_error": "In our tests against HSE06 with spin–orbit coupling, r²SCAN's mean masses were 8% off for the electrons of 12 semiconductors and 13% off for the holes of nine, which were mostly too light."}, "notes": ["A carrier's mass is the harmonic mean over directions.", "The distance to the next band is the least at one k-point, among the states within 0.1 eV of the edge.", "Spin–orbit coupling on its heavy atoms can change the masses markedly.", "Spin–orbit coupling splits a degenerate valence top, and can make the holes' density-of-states mass lighter.", "The remaining notes are on the crystal's structure and ground state.", "Without spin–orbit coupling, a narrow gap in r²SCAN+rVV10 of a compound of Sb, Te, Hg or Tl can be too wide as well as too narrow.", "With spin–orbit coupling a gap in r²SCAN+rVV10 is usually too narrow, so it needn't be nearer the real one than the gap without."], "structure": {"cell": {"a": 5.305, "c": 9.436}, "sites": [["Na", "2b", 0, 0, 0.25], ["Na", "4f", "1/3", "2/3", 0.5832], ["Sb", "2c", "1/3", "2/3", 0.25]], "relaxed_in": "r²SCAN+rVV10", "starting_structure": "a measured one from the Crystallography Open Database"}, "values": {"electron_mass_mₑ": 0.13, "electron_masses_by_direction_mₑ": {"in the ab plane": 0.13, "along c": 0.12}, "electron_density_of_states_mass_mₑ": 0.12, "effective_density_of_conduction_states_at_300_K_per_cm3": 1.1e+18, "conduction_bottom_at": "Γ", "distance_to_the_next_conduction_band_eV": 1.49, "hole_mass_mₑ": 1.4, "hole_masses_by_direction_mₑ": {"in the ab plane": 1.1, "along c": 3.9}, "hole_density_of_states_mass_mₑ": 2.9, "effective_density_of_valence_states_at_300_K_per_cm3": 1.3e+20, "valence_top_at": "Γ", "distance_to_the_next_valence_band_eV": 0.0}, "ground_state": {"method": "r²SCAN+rVV10", "program": "dft", "energy_above_hull_meV_per_atom": 0, "magnetic_order": "none"}, "notes_on_the_results": {"notes": ["Two bands meet at the valence top."]}, "run_times": {"this_property": ["r²SCAN+rVV10 single point with band energies, 2 runs (8 atoms, 144 k-points): 9 s (bands at 30 k-points) and 10 s (bands at 34 k-points) on 4 vCPUs (AMD EPYC).", "r²SCAN+rVV10 single point with band energies, 4 runs (8 atoms, 144 k-points): from 7 s (bands at 111 k-points) to 10 s (bands at 320 k-points) on 16 vCPUs (AMD EPYC), summing to 34 s.", "BoltzTraP2, band interpolation and Boltzmann transport (8 atoms, 6 bands, 246 irreducible k-points): 16 s on 4 vCPUs (AMD EPYC).", "Together these used 11 vCPU-minutes."]}}